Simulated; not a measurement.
{"title": "Diffusion of Na through Ru₂Al₃, by Ru vacancies", "series": ["Guests in Ru₂Al₃, on the Ru site", "Na in intermetallic compounds, on a host atom's site"], "method": "Plane-wave PAW DFT in our DFT code, in a neutral periodic cell of the ideal crystal, of fixed size, at 0 K, with no zero-point energy or spin–orbit coupling. The learned potential PET-MAD-S 1.6 proposed starting structures, and gives none of the values. r²SCAN relaxed them with quicker settings: a 2×2×2 k-mesh, a smearing of 0.2 eV, coarser grids, larger cores for a host's late metals, and plane waves that fade out around 390 eV. r²SCAN's energies are single points at those structures, on a 5×5×5 mesh (interpolated from a coarser one) with that cutoff at 450 eV and a search for lower electronic and magnetic states, and are extrapolated from a smearing of 0.1 eV to none. PBEsol, RPBE and optB86b-vdW gave single points on the coarse mesh, with spin only where r²SCAN has moments and with those structures stretched to each one's own lattice, and take r²SCAN's correction for the mesh.", "search": "The potential found 19 forms and tried 84 paths between them. r²SCAN then made 15 relaxations, screened the saddles that could matter by single points, and made 6 climbing-image elastic bands, from bent starts. No saddle's vibrations were calculated. The search allows one vacancy, within 5.5 Å of the guest, and at most one host atom on a wrong site, so it leaves out clusters of vacancies. This is diffusion through the perfect lattice, while in a real film grain boundaries are often much faster.", "definitions": "The migration barrier is the highest saddle of the lowest path found on which the guest can travel without end, over the defect's lowest form. The pair has to travel as a whole, so the vacancy must also get round the guest, or leave it and come back. A binding energy is positive where the two attract. The activation energies are the highest saddle over the lone guest on its site, with and without the cost of making the vacancy, and hold at low temperature while few guests are paired. But where a vacancy costs less than the binding energy, most guests on these sites are paired in equilibrium, so the one with equilibrium vacancies counts from the pair, and equals the migration barrier. Clusters aren't allowed for. A guest that prefers another sort of site has to pay that difference too. A removed host atom goes to a reservoir at either of two limits. Each is where the host meets that pure element (hexagonal close-packed Ru; face-centred cubic Al) or, if that comes first, where the other element's vacancies cost nothing. Each method has its own limits, which are named as in r²SCAN. These are outer bounds, which ignore antisites, the host's other compounds and any that the guest would form. A relaxation volume is by how much the defect would swell the crystal at a fixed shape (which the bulk modulus also assumes), and directions are on the conventional cell's three axes.", "known_errors": "Against measurements, the main method's activation energies with equilibrium vacancies, taken at a pure element's chemical potential or midway between the two and not at these records' narrower limits, were 51% off on average (2.25 eV, and at worst 101% too high, for Mo in MoSi₂) for 10 cases in TiC, ZrC, NbC, NiAl, MoSi₂, TiSi₂, CoSi₂ and TiN, and 9 were too high. That misses our mark for the values. The other functionals erred alike. The cell's size and the search's limits explain a part. The rest, which wasn't tested, is probably that real samples are off stoichiometry, and diffuse by clusters of defects or along boundaries. So diffusion in a real film may be many decades faster. The barrier wasn't checked apart from the other terms. In tests, a final mesh 1.6 times as dense moved 9 barriers by 0.01 eV on average (0.4% of their size, and 0.03 eV at most), and 21 vacancies' formation energies by 0.03 eV on average (1.4% of their size, and 0.13 eV at most). Cells of twice the size moved 14 barriers by 0.09 eV on average (3.0% of their size, and 0.39 eV at most), and 12 vacancies' formation energies by 0.07 eV on average (2.3% of their size, and 0.29 eV at most). VASP in our DFT code's place moved 7 barriers by 0.01 eV on average (0.3% of their size, and 0.02 eV at most), and 4 vacancies' formation energies by 0.01 eV on average (0.3% of their size, and 0.02 eV at most). The search can miss a lower path or form. Of 53 routes that a test searched again, twice as hard and with other potentials, 4 ended with a saddle or a resting form over 0.1 eV lower, and 2 with one that much higher, by up to 23% of the barrier. Binding energies are less sure in proportion. The denser mesh moved 7 of them by 0.03 eV on average (9% of their size, and 0.06 eV at most), and the larger cells moved 10 by 0.04 eV (10%, and 0.14 eV at most).", "doubts": ["Some of these results are doubtful; see the notes after them."], "host": {"name": "Ru₂Al₃", "structure": "Os₂Al₃ type", "space_group": "I4/mmm (139)", "r²SCAN lattice constants, Å": [3.077, 3.077, 14.287], "r²SCAN bulk modulus, GPa": 194, "supercell": "125 sites, at least 13.01 Å from their images", "formation energy, eV per atom": {"r²SCAN": -0.77, "PBEsol": -0.67, "RPBE": -0.67, "optB86b-vdW": -0.67}, "r²SCAN mean Bader charges, e": {"Ru": -2.96, "Al": 1.98}, "r²SCAN chemical potentials, in eV from the pure elements'": {"Ru-rich": {"Ru": 0.0, "Al": -1.28}, "Al-rich": {"Ru": -1.91, "Al": 0.0}}}, "values": {"migration barrier, eV": {"r²SCAN": 3.48, "PBEsol": 3.42, "RPBE": 3.17, "optB86b-vdW": 3.27}, "vacancy's formation energy, eV": {"against pure Ru": {"r²SCAN": 2.63, "PBEsol": 2.42, "RPBE": 2.33, "optB86b-vdW": 2.38}, "Ru-rich": {"r²SCAN": 2.63, "PBEsol": 2.42, "RPBE": 2.33, "optB86b-vdW": 2.38}, "Al-rich": {"r²SCAN": 0.71, "PBEsol": 0.74, "RPBE": 0.64, "optB86b-vdW": 0.71}}, "activation energy with equilibrium vacancies, eV": {"Ru-rich": {"r²SCAN": 5.28, "PBEsol": 5.05, "RPBE": 4.75, "optB86b-vdW": 4.9}, "Al-rich": {"r²SCAN": 3.48, "PBEsol": 3.42, "RPBE": 3.17, "optB86b-vdW": 3.27}}, "binding energy of the lowest pair, eV": {"r²SCAN": 0.82, "PBEsol": 0.79, "RPBE": 0.75, "optB86b-vdW": 0.75}, "activation energy at a fixed concentration of vacancies, eV": {"r²SCAN": 2.66, "PBEsol": 2.63, "RPBE": 2.42, "optB86b-vdW": 2.52}, "r²SCAN binding energy of a pair 5.3 Å apart, partly with the quicker settings, eV": 0.03, "the path's highest hop that moves the guest": {"in which": "the guest moves 3.06 Å", "its top over the lowest pair, eV": {"r²SCAN": 1.69, "PBEsol": 1.67, "RPBE": 1.57, "optB86b-vdW": 1.64}}, "directions": "That barrier is for travel within the (0 0 1) plane or any equivalent. A vacancy that goes further than 5.5 Å from the guest wasn't tried, and might open more directions at that barrier.", "migration barrier in all three dimensions (an upper bound), eV": {"r²SCAN": 6.79, "PBEsol": 6.72, "RPBE": 6.22, "optB86b-vdW": 6.4}, "agreement": "r²SCAN, PBEsol, RPBE and optB86b-vdW put the migration barrier from 3.17 to 3.48 eV, a spread of 9% of r²SCAN's value."}, "rates": {"about": "Each is log₁₀ of a rate in s⁻¹, as ν exp(−E/kT) with that functional's energy. ν is 4.1 THz, the frequency in a sine-shaped well of the limiting hop's r²SCAN height, length and mass. That leaves out the entropy and the number of equivalent hops, which can add two or more decades, and an error of 0.1 eV is 0.75 decades at 400 °C.", "one pair's passages over the highest saddle": {"100 °C": {"r²SCAN": -34.3, "PBEsol": -33.6, "RPBE": -30.2, "optB86b-vdW": -31.6}, "400 °C": {"r²SCAN": -13.4, "PBEsol": -13.0, "RPBE": -11.1, "optB86b-vdW": -11.9}, "800 °C": {"r²SCAN": -3.7, "PBEsol": -3.4, "RPBE": -2.3, "optB86b-vdW": -2.7}}}, "the lowest form, in r²SCAN": {"form": "The guest is on a site of Ru, 0.61 Å from its centre. Empty site: Ru (2.4 Å from the guest).", "guest's nearest atoms' distances, Å": {"Al": [2.63, 2.63, 2.63, 2.63, 2.87, 2.87, 2.87, 2.87], "Ru": [3.12, 3.12, 3.12, 3.12]}, "guest's moment, μB": 0.0, "relaxation volume, Å³": 7.8, "atoms around the guest (x y z from it, Å)": "Al -1.75 -1.75 -0.91; Al 1.75 -1.75 -0.91; Al -1.75 1.75 -0.91; Al 1.75 1.75 -0.91; Al -1.55 -1.55 1.86; Al -1.55 1.55 1.86; Al 1.55 -1.55 1.86; Al 1.55 1.55 1.86; Ru 0.00 3.07 0.58; Ru 3.07 0.00 0.58; Ru -3.07 0.00 0.58; Ru 0.00 -3.07 0.58"}, "the highest saddle, in r²SCAN": {"on a hop in which": "an atom of Ru moves 3.08 Å", "that atom's nearest atoms' distances, Å": {"Al": [2.32, 2.32, 2.47, 2.47], "Na": [2.99]}, "guest's nearest atoms' distances, Å": {"Al": [2.65, 2.65, 2.66, 2.66, 2.8, 2.8, 2.81, 2.81, 3.42], "Ru": [2.99, 3.05, 3.09, 3.13, 3.13]}, "guest's Bader charge, e": 0.73, "guest's Bader volume, Å³": 7.0, "guest's moment, μB": 0.0, "relaxation volume, Å³": 13.0, "atoms around the guest (x y z from it, Å)": "Al 1.83 1.64 -1.00; Al -1.83 1.64 -0.99; Al 1.72 -1.70 -1.08; Al -1.72 -1.70 -1.08; Al 1.55 -1.57 1.72; Al -1.55 -1.57 1.72; Al 1.58 1.54 1.74; Al -1.58 1.54 1.74; Ru 0.00 1.41 -2.64; Ru 0.00 3.03 0.39; Ru 0.00 -3.06 0.42; Ru 3.09 -0.03 0.47; Ru -3.10 -0.03 0.47; Al 0.00 -0.01 3.42"}, "path": {"about": "Energies here are r²SCAN's with the quicker settings, over form A, which is the lowest with the final ones. These hops can be repeated without end, and each round advances the guest by 3.08 Å along [0 1 0] on average.", "forms": {"A": {"energy, eV": 0.0, "form": "The guest is on a site of Ru, 0.61 Å from its centre. Empty site: Ru (2.4 Å from the guest)."}, "B": {"energy, eV": 0.92, "form": "The guest is on a site of Ru, 0.2 Å from its centre. Empty site: Ru (4.2 Å from the guest)."}, "C": {"energy, eV": 0.43, "form": "The guest is on a site of Ru, 0.24 Å from its centre. Empty site: Ru (3.1 Å from the guest)."}}, "hops": [{"from": "A", "to": "B", "in which": "an atom of Ru moves 3.08 Å", "top, eV": 3.37}, {"from": "B", "to": "C", "in which": "an atom of Ru moves 2.99 Å", "top, eV": 2.84}, {"from": "C", "to": "C", "in which": "the guest moves 3.06 Å", "top, eV": 1.62}, {"from": "C", "to": "B", "in which": "an atom of Ru moves 2.99 Å", "top, eV": 2.84}, {"from": "B", "to": "A", "in which": "an atom of Ru moves 3.08 Å", "top, eV": 3.37}]}, "notes_on_the_results": {"doubts": ["A host atom's hop limits the path, and atoms can take wrong sites well under its top. Cycles with two host atoms on wrong sites weren't tried, so the barrier is an upper bound."]}, "run_times": ["r²SCAN relaxation of the perfect supercell, in our DFT code (125 atoms): 48 s on 16 vCPUs (AMD EPYC).", "r²SCAN single points at the full cutoff, on the fine mesh with a search for lower electronic states, and on the coarse mesh, in our DFT code, 7 runs (124 to 125 atoms): 29 to 39 s each on one H100.", "single points in PBEsol, RPBE, optB86b-vdW, in our DFT code, 4 runs (124 to 125 atoms): 10 to 23 s each on one H100.", "relaxations of a reference crystal or molecule in each functional, in our DFT code, 8 runs (1 to 5 atoms): 5 to 53 s each on 8 vCPUs (AMD EPYC).", "a search for forms and paths with the learned potential PET-MAD-S 1.6, which only proposes structures (124 atoms): 1,518 s on 8 vCPUs (AMD EPYC).", "a stretch of the search for the lowest path, which is many r²SCAN relaxations and elastic bands, in our DFT code (124 atoms): 122 s on one H100.", "a search for single sites' forms with the learned potential PET-MAD-S 1.6, which only proposes structures, 2 runs (124 to 125 atoms): 79 to 248 s each on 4 vCPUs (AMD EPYC, Intel Xeon).", "r²SCAN relaxations of one site, in our DFT code, 2 runs (124 to 125 atoms): 52 to 99 s each on 8 vCPUs (AMD EPYC, AMD EPYC 9755)."]}